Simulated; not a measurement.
{"formula": "CsK2Sb", "space_group": "Fm-3m", "property": "point defect", "of": {"defect": "O on Sb's site"}, "method": {"name": "r²SCAN+rVV10 supercell at one k-point, searched from several starting structures in PBEsol, corrected for its size, and set against HSE06's band edges", "program": "VASP 6.6.1, with our DFT code for the band edges and the permittivity, and pydefect 0.10.1 for the correction"}, "notes": ["Charges from +1 to −1 were calculated, in a supercell of 48 atoms whose images lie 12.1 Å apart. There, at one mean-value k-point, away from Γ, VASP relaxed 13 defect structures with PBEsol, and then, with r²SCAN+rVV10, the best at each charge that the defect held. A relaxation stops, often at its first step in the second functional, once it is predicted to gain under 4 meV more in the first or 8 meV in the second, and that gain is counted. One that runs out of steps may have up to 50 meV left. The size correction (after Kumagai and Oba) uses a static permittivity of 13.3.", "O₂ is taken as no richer than at 1000 K and 1 bar, and all else is at 0 K.", "The remaining notes are on the crystal's structure and ground state.", "The gap in r²SCAN+rVV10 is typically 20 to 30% too narrow, by our tests.", "With spin–orbit coupling a gap in r²SCAN+rVV10 is usually too narrow, so it needn't be nearer the real one than the gap without."], "caution": "Some of these results are doubtful; see the notes after them.", "structure": {"cell": {"a": 8.547}, "sites": [["Cs", "4a", 0, 0, 0], ["K", "8c", 0.25, 0.25, 0.25], ["Sb", "4b", 0.5, 0.5, 0.5]], "relaxed_in": "r²SCAN+rVV10", "starting_structure": "a calculated one from the Materials Project"}, "values": {"host_band_gap_eV": 1.77, "stable_charges": [1, 0], "transition_levels": [{"charges": "+1/0", "above_valence_band_eV": 0.91, "below_conduction_band_eV": 0.86}], "formation_energy_with_fermi_level_at_valence_band_top_eV": {"+1": 0.84, "0": 1.74, "-1": 3.56}, "formation_energy_with_fermi_level_in_mid_gap_eV": 1.72, "growth_for_these_energies": {"favours_the_defect": "most", "chemical_potentials_from_elements_at_0_K_eV": {"O": -3.64, "Sb": -2.36}, "in_equilibrium_with": ["elemental K", "solid Cs₁₁O₃ from the Materials Project", "solid K₂O from the Materials Project"]}, "unpaired_electrons": {"+1": 0, "0": 1}, "capture_of_a_carrier": {"charge_before": 0, "captures": "hole", "zero_phonon_line_eV": 0.91, "relaxation_energy_eV": 0.34, "mean_phonon_energy_meV": 24, "huang_rhys_factor": 14.1, "classical_barrier_to_nonradiative_capture_eV": 0.23, "emission_peak_if_radiative_eV": 0.56, "emission_width_at_300_K_eV": 0.33}}, "ground_state": {"method": "r²SCAN+rVV10", "program": "our DFT code", "energy_above_hull_meV_per_atom": 0, "magnetic_order": "none"}, "notes_on_the_results": {"notes": ["Aligned by the mean electrostatic potential, HSE06's valence-band top lies 0.20 eV below r²SCAN+rVV10's, and its conduction-band bottom 0.12 eV below r²SCAN+rVV10's, whose gap is 1.69 eV with the supercell's settings. These values leave out spin–orbit coupling, which narrows the ground state's gap by 0.15 eV. Unless it is said below, a deep level stays put while those edges move, so its depth changes by that edge's shift.", "No negative state was found to be stable in the gap (though the crossing (0/−1) lies only 0.05 eV inside the conduction band).", "At a charge of +1, it has 4 K at 2.63 Å and 1 Cs at 2.67 Å, where Sb had 8 K at 3.70 Å and 6 Cs at 4.27 Å (of which 5 Cs are now 4.72 to 6.15 Å away and 4 K are now 5.18 to 5.24 Å away), and lies 1.7 Å off the site. At a charge of 0, with one unpaired electron and 69% of the atoms' spin on one O and four K, it has 1 Cs at 2.55 Å and 4 K at 2.57 to 2.60 Å, where Sb had 8 K at 3.70 Å and 6 Cs at 4.27 Å (of which 5 Cs are now 4.80 to 6.49 Å away and 4 K are now 5.35 to 5.42 Å away), and lies 2.1 Å off the site.", "At a charge of −1 it or the atoms near it can rearrange, but the best such structure that was found misses being stable by 0.05 eV where it comes nearest: it has 1 Cs at 2.51 Å and 4 K at 2.51 to 2.55 Å, where Sb had 8 K at 3.70 Å and 6 Cs at 4.27 Å (of which 5 Cs are now 4.89 to 6.62 Å away and 4 K are now 5.45 to 5.52 Å away), and lies 2.3 Å off the site.", "At a charge of 0 the defect can capture a hole from the valence-band top, which frees 0.91 eV. The atoms then move, by 4.5 amu^½ Å in mass-weighted distance, and give 0.34 eV to phonons, so the emission peaks at 0.56 eV. Of that relaxation, 0.13 eV is the correction for the cell's size, mostly for the ions' polarisation beyond it. The motion and its forces are only those within the cell. By the forces that set off that motion, the phonons' mean energy is 24 meV, and so the Huang–Rhys factor is 14. That makes the band 0.22 eV wide at half its height in the cold, and 0.33 eV at 300 K. The two states' parabolas cross 0.23 eV up, which is the classical barrier to capture without light. Any error in HSE06's gap passes into these energies. Stiff modes rule the phonons' mean energy, so the Huang–Rhys factor is a lower bound. In our tests in GaN, this method's emission peaks were 0.15 to 0.9 eV too low.", "At a charge of 0 it has moved so far that it is really an interstitial beside a vacancy. Only the nearest neighbours are listed, so longer bonds may be left out."], "on_the_method": {"known_error": "Twenty donors' levels were 0.15 eV from measured ones on average, but the seven deeper than 0.1 eV were 0.4 off and the worst 1.4; formation energies were 0.5 eV off for Schottky and Frenkel pairs, nearly all in halides, and a like calculation of neutral oxygen vacancies was 0.8 eV off."}}, "run_times": {"this_property": ["Our DFT code, r²SCAN single point, 2 runs (4 atoms): 3 s (4×4×4 k-mesh) and 3 s (6×6×6 k-mesh) on 4 vCPUs (AMD EPYC).", "Our DFT code, r²SCAN single point with band energies, 2 runs (4 atoms, 4×4×4 k-mesh): 3 s (bands at 11 k-points) and 4 s (bands at 32 k-points) on 4 vCPUs (AMD EPYC).", "Our DFT code, HSE06 single point with band energies (4 atoms, 4×4×4 k-mesh, bands at 1 k-point): 14 s on 16 vCPUs (AMD EPYC).", "Our DFT code, r²SCAN single point with band energies (4 atoms, 5×5×5 k-mesh, bands at 4 k-points): 5 s on 4 vCPUs (AMD EPYC).", "Our DFT code, r²SCAN DFPT Γ-point phonons, permittivity and Born charges with their ground state (4 atoms, 5×5×5 k-mesh, further k-points of its own for the field's response): 35 s on 4 vCPUs (AMD EPYC).", "pydefect, finite-size charge corrections, 13 runs: 2 to 3 s each on 4 vCPUs (Intel Xeon), summing to 29 s.", "Its runs, timed or not, include those on the perfect crystal, and any on an element, but not those behind its hull of competing phases."]}}